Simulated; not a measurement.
{"formula": "Y2AlGe2", "space_group": "Immm", "property": "Bader charges", "method": {"name": "r²SCAN, with Bader's analysis of the density", "program": "our DFT code", "known_error": "In our tests on over 100 crystals, our DFT code's and VASP's mean charges of an element differed by 0.01 e in the median, and by about 0.3 e at most, in perchlorates, where our DFT code's match a calculation with all the electrons."}, "notes": ["A Bader charge is not an oxidation state: in a salt it's usually smaller, and in an alloy it also counts how the atoms share the space.", "Our own script averages the atoms' charges, and gives any maximum of the density on a bond between two like atoms of a non-metal or metalloid to those atoms.", "Electrons between the atoms, as in an electride, count as an atom's unless the density has a maximum there."], "structure": {"cell": {"a": 4.092, "b": 5.986, "c": 8.717}, "sites": [["Y", "4i", 0, 0, 0.2882], ["Al", "2b", 0, 0.5, 0.5], ["Ge", "4g", 0, 0.2832, 0]], "relaxed_in": "r²SCAN", "starting_structure": "a calculated one from the Alexandria database"}, "values": {"mean_charges_e": {"Y": 1.56, "Al": 0.5, "Ge": -1.8}, "mean_basin_volumes_Å3": {"Y": 16.7, "Al": 17.4, "Ge": 28.0}}, "ground_state": {"method": "r²SCAN", "program": "our DFT code", "energy_above_hull_meV_per_atom": 5, "magnetic_order": "none"}, "run_times": {"this_property": ["Our DFT code, r²SCAN single point with Bader charges (5 atoms, 864 k-points): 16 s on 4 vCPUs (AMD EPYC)."]}}